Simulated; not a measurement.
{"formula": "Ba4PdBi", "space_group": "C2/c", "property": "magnetic ground state among collinear orders", "method": {"name": "r²SCAN", "program": "dft", "known_error": "On metals with no moment on V to Ni or in an f shell in our tests, it told rightly whether a magnet has a net moment or is an antiferromagnet in 4 of 7, gave moments to 7 of 18 that have no magnetic order, and made weak magnets' moments several times too large. Its competing phases and elements may have used any of our builds. Put on one zero, their energies agreed within 0.13 meV per atom in nine of ten, but about one magnetic run in fifty ended in another state."}, "notes": ["The values with spin–orbit coupling rest on a further run, with no atom moved and the spins started along c. All the others leave it out.", "The polarisation is averaged over about 0.1 eV."], "caution": "Some of these results are doubtful; see the notes after them.", "values": {"magnetic_order": "ferromagnetic", "kind_of_order_is_decided_in_this_method": false, "net_moment_μB_per_formula_unit": 0.42, "magnetisation_T": 0.017, "spin_polarisation_at_fermi_level_percent": 1, "with_spin_orbit": {"net_spin_moment_μB_per_formula_unit": 0.31}, "without_it_on_the_same_k_points": {"net_spin_moment_μB_per_formula_unit": 0.33}, "list_of_orders": [{"order": "parallel spins", "energy_meV_per_magnetic_atom": 0}, {"order": "no moments", "energy_meV_per_magnetic_atom": 8.4}]}, "structure": {"cell": {"a": 10.513, "b": 16.879, "c": 8.049, "beta": 126.96}, "sites": [["Ba", "8f", 0.1468, 0.2126, 0.1462], ["Ba", "8f", 0.2544, 0.4691, 0.2602], ["Pd", "4e", 0, 1.0774, 0.25], ["Bi", "4e", 0, 0.6258, 0.25]], "relaxed_in": "r²SCAN", "starting_structure": "a calculated one from the Alexandria database"}, "ground_state": {"method": "r²SCAN", "program": "dft", "energy_above_hull_meV_per_atom": 81}, "notes_on_the_results": {"notes": ["By their coarse meshes of k-points, the list's energies can be several meV off.", "The crystal's relaxation moved far from the starting structure.", "The magnetic order is undecided, since no order with opposed spins was tried. The values are for parallel spins. The moment lies between the atoms. DFT often gives a metal weak moments that the real one lacks, so this one's may not be real.", "This is the lowest state found from two collinear starts. The list's distances and energies, per magnetic atom, are from rougher runs with fewer k-points, on the structure to which parallel spins first relaxed. With the two compared states relaxed and with the full k-points, the best other state lies 15.7 meV per magnetic atom higher. Most of the moment lies outside the spheres of the atoms that count as magnetic, so these energies aren't couplings between those atoms' spins. The atoms that count as magnetic here are half of the Ba and all of the Bi."]}}